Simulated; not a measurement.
{"formula": "Tl2Sn2S3", "space_group": "C2/c", "property": "surface energy and band edges", "of": {"face": "(1 1 0)", "termination": "Tl, with S at 1.24 Å beneath it as cut"}, "method": {"name": "r²SCAN+rVV10 on a slab, with HSE06 for the band edges that are marked so", "program": "dft", "known_error": "In our tests on ten faces, ionisation energies were on average 0.4 eV off in HSE06 and 0.8 in r²SCAN, and up to 1.1 and 1.7 too low (MgO), and seven faces' affinities 0.3 and 0.4 eV off on average, and up to 0.9 and 1.2; the surface energy is untested."}, "notes": ["The cut parts a slightly buckled plane of atoms, and a face that ends in the whole plane can have very different values.", "The slab is bare and stoichiometric. A learned potential (PET-OMat) chose its cut and starting positions, from which r²SCAN+rVV10 relaxed it, with its middle held. A reconstruction may have been missed.", "The remaining notes are on the crystal's structure and ground state.", "Without spin–orbit coupling, a narrow gap in r²SCAN+rVV10 of a compound of Sb, Te, Hg or Tl can be too wide as well as too narrow."], "values": {"surface_energy_J_per_m2": 0.29, "ionisation_energy_eV": 4.46, "electron_affinity_eV": 3.65, "ionisation_energy_hse06_eV": 4.56, "electron_affinity_hse06_eV": 3.49, "gap_at_face_eV": 0.82, "tensile_surface_stress_averaged_over_directions_N_per_m": 0.1, "outer_atoms_move_out_from_slab_middle_A": {"Tl": -0.4}}, "structure": {"cell": {"a": 14.218, "b": 7.952, "c": 7.044, "beta": 106.02}, "sites": [["Tl", "8f", 0.1181, 0.1061, 0.015], ["Sn", "8f", 0.1202, 0.369, 0.4569], ["S", "4e", 0, 0.5877, 0.25], ["S", "8f", 0.2262, 0.4186, 0.1874]], "relaxed_in": "r²SCAN+rVV10", "starting_structure": "a calculated one from the Materials Project", "slab": {"atoms": 42, "thickness_A": 20.6, "surface_cell": {"a": 7.04, "b": 8.15, "gamma": 103.9}}}, "ground_state": {"method": "r²SCAN+rVV10", "program": "dft", "energy_above_hull_meV_per_atom": 0, "magnetic_order": "none"}, "notes_on_the_results": {"notes": ["The cut breaks 7.2 Tl–S (3.00 to 3.24 Å) bonds per nm², besides 3.6 Tl–Tl (3.71 Å) contacts, for the two new faces together.", "The values leave out spin–orbit coupling, which takes the crystal's gap from 0.82 to 0.75 eV, and can move both band edges."]}, "run_times": {"this_property": ["The learned potential PET-OMat, first guess at the structure, which DFT may not use (14 atoms): 9 s on 4 vCPUs (AMD EPYC).", "The learned potential PET-OMat, screening and relaxations of candidate slabs, 3 runs (at most 128 atoms): from 75 s (1 face) to 9.9 min (15 faces) on 16 vCPUs (AMD EPYC), summing to 13 min.", "r²SCAN+rVV10 relaxation in a fixed cell, 8 runs (cell with vacuum): from 16 s (28 atoms, 9 k-points, 8 steps) to 88 s (42 atoms, 12 k-points, 7 steps) on 16 vCPUs, summing to 6.8 min.", "r²SCAN+rVV10 single point, 15 runs: from 5 s (14 atoms, 80 k-points) to 49 s (42 atoms, 16 k-points, cell with vacuum) on 16 vCPUs, summing to 4.8 min.", "r²SCAN+rVV10 single point with band energies, 4 runs (42 atoms, cell with vacuum): from 29 s (16 k-points, bands at 16 k-points) to 89 s (16 k-points, bands at 20 k-points) on 16 vCPUs, summing to 3.9 min.", "r²SCAN+rVV10 single point with band energies, 2 runs (14 atoms, bands at 1 k-point): 16 s (48 k-points) and 32 s (50 k-points) on 4 vCPUs (Intel Xeon).", "HSE06 single point with band energies (14 atoms, 48 k-points, bands at 2 k-points): 50 s on 16 vCPUs (Intel Xeon).", "HSE06 single point, 4 runs (28 atoms, cell with vacuum): from 46 s (6 k-points) to 2.2 min (9 k-points) on 16 vCPUs, summing to 6.4 min.", "Together these used 9.5 vCPU-hours.", "These runs were for 4 cuts of its faces together."]}}